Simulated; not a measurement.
{"formula": "Hf2Ti3N4", "space_group": "P-3m1", "property": "surface energy and work function", "of": {"face": "(0 0 0 1)", "termination": "Ti, with N at 1.18 Å and Hf at 2.49 Å beneath it as cut"}, "method": {"name": "r²SCAN on a slab", "program": "dft", "known_error": "In our r²SCAN tests, work functions were 0.2 eV too low on average and up to 0.7 (37 faces of 16 crystals), and five elements' mean surface energies within 21% of measurement; compounds' are untested."}, "notes": ["The surface stress is rough: in our test on one face of a metal, it went from 0.8 to 1.9 N/m with the mesh and the thickness.", "The cut breaks 36.1 Ti–Ti (2.95 Å) bonds per nm², for the two new faces together.", "The slab is bare and stoichiometric. A learned potential (PET-OMat) chose its cut and starting positions, from which r²SCAN relaxed it. A reconstruction may have been missed, and no other thickness was tried.", "The values leave out spin–orbit coupling."], "values": {"surface_energy_J_per_m2": 2.56, "work_function_eV": 4.71, "tensile_surface_stress_averaged_over_directions_N_per_m": 0.9, "outer_atoms_move_out_from_slab_middle_A": {"Ti": -0.07}}, "structure": {"cell": {"a": 3.096, "c": 12.427}, "sites": [["Hf", "2d", "1/3", "2/3", 0.2047], ["Ti", "1a", 0, 0, 0], ["Ti", "2d", "1/3", "2/3", 0.5946], ["N", "2c", 0, 0, 0.3108], ["N", "2d", "1/3", "2/3", 0.9022]], "relaxed_in": "r²SCAN", "starting_structure": "a calculated one from the Alexandria database", "slab": {"atoms": 9, "thickness_A": 12.4, "surface_cell": {"a": 3.1, "b": 3.1, "gamma": 120.0}}}, "ground_state": {"method": "r²SCAN", "program": "dft", "energy_above_hull_meV_per_atom": 65, "magnetic_order": "none"}, "run_times": {"this_property": ["The learned potential PET-OMat, first guess at the structure, which DFT may not use (9 atoms): 12 s on 4 vCPUs (AMD EPYC).", "The learned potential PET-OMat, screening and relaxations of candidate slabs, 3 runs (at most 112 atoms): from 17 s (1 face) to 2.6 min (14 faces) on 16 vCPUs, summing to 4.0 min.", "r²SCAN relaxation in a fixed cell (45 atoms, 36 k-points, cell with vacuum, 6 steps): 62 s on 16 vCPUs (AMD EPYC).", "r²SCAN single point (45 atoms, 72 k-points, cell with vacuum): 51 s on 16 vCPUs (AMD EPYC).", "r²SCAN single point (9 atoms, 2,088 k-points): 4 s on one H100 GPU.", "r²SCAN relaxation in a fixed cell (9 atoms, 144 k-points, cell with vacuum, 4 steps): 10 s on 4 vCPUs (AMD EPYC).", "r²SCAN relaxation in a fixed cell (36 atoms, 36 k-points, cell with vacuum, 7 steps): 31 s on 16 vCPUs (AMD EPYC).", "r²SCAN single point (9 atoms, 324 k-points, cell with vacuum): 14 s on 4 vCPUs (AMD EPYC).", "r²SCAN single point, 3 runs: from 8 s (9 atoms, 1,944 k-points) to 50 s (36 atoms, 90 k-points, cell with vacuum) on 16 vCPUs (AMD EPYC), summing to 90 s.", "Together these used 2.2 vCPU-hours and 4 s of an H100.", "These runs were for 3 cuts of its faces together."]}}